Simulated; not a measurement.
{"material": "amorphous SiO₂/largely crystalline HfO₂ with an oxide layer of 75% Nb and 25% Ac", "family": "dipole layers between amorphous silica and largely crystalline hafnia", "design": {"dopant": "Ac", "codopant": "Nb", "share": 75}, "added_cations_1e14_per_cm2": {"Ac": 1.81, "Nb": 5.44}, "method": "Learned potentials made this structure. NEP89 quenched the two films, and PET-MAD relaxed them, and then, with every mass set to 25 u, melted the middle of the stack at 5000 K, held it at 3200 K for 4.5 ps, cooled it to 1400 K in 9 ps and then to 100 K, and relaxed it. r²SCAN at 500 eV (PAW, Γ point, dipole correction) then relaxed it for up to 12 steps, towards 0.12 eV/Å. Atoms tagged 0 stayed where the potentials put them, and those tagged 2 moved as one body. The undoped stacks' and crystalline oxides' values were calculated beforehand in the DFT code, with the same PAW files. A threshold shift is the vacuum step of a blank, which is the same stack with a layer of HfO₂, less this stack's.", "check_against_measurements": "This method missed its check: for six elements, differences between mean shifts were 0.32 V off, where 0.25 was allowed and predicting no change gives 0.44. That supports a large change's direction, and not its size. The other quantities are unchecked. No measured shift was compared for Ac. No measured shift was compared for Nb.", "limits": "There is no silicon channel, gate metal or fixed charge, and the layer was put at the interface by hand. The potentials have no explicit long-range electrostatics. PET-MAD's energies favour large dipoles more than r²SCAN's do, so it probably exaggerates differences between layers. The slab's free faces can set its gap. The melt's height is fixed by an assumed volume for each oxide, which the added thickness mostly repeats.", "note": "This is one small glass. Its step scatters from glass to glass by 0.6 to 1.2 V, depending on the layer, so only the mean of many is a prediction. A state's shares are as the DFT code divides it among the atoms, and another division would give other shares.", "zero_of_the_shifts": "The blank only adds HfO₂ to HfO₂, which should shift nothing, yet its vacuum step lies 0.26 ± 0.05 V from that of the stack with no layer, for an unknown cause. So the zero of these shifts is unsure by about that much, and those from the blank were mostly more negative than the measured ones. This layer's mean shift is negative from the blank and positive from the stack with no layer, so the calculation doesn't show which way it moves a threshold.", "threshold_shift_of_all_cells_V": {"mean": -0.181, "standard_error": 0.074, "cells": 128, "mean_from_the_stack_with_no_layer": 0.084}, "r2SCAN": {"vacuum_step_hafnia_less_silica_eV": -2.211, "slab_gap_eV": 3.167, "highest_filled_state_shares": {"Si": 0.05, "O": 0.94, "Hf": 0.01, "Nb": 0.0, "Ac": 0.0}, "lowest_empty_state_shares": {"Si": 0.0, "O": 0.31, "Hf": 0.1, "Nb": 0.59, "Ac": 0.0}, "threshold_shift_V": 0.128, "largest_force_left_eV_per_angstrom": 1.734, "dopants": {"Ac": {"effective_coordination_number": 4.89, "oxygen_bond_angstrom": 2.478, "share_of_its_oxygens_on_Si": 0.46, "share_of_its_oxygens_on_Hf": 0.54}, "Nb": {"effective_coordination_number": 4.67, "oxygen_bond_angstrom": 1.921, "share_of_its_oxygens_on_Si": 0.14, "share_of_its_oxygens_on_Hf": 0.79}}, "Si_O_Si_bridges": 43, "oxygens_on_one_Si": 11, "O_O_bonds": 0}, "structure_from_the_learned_potentials": {"cell_angstrom": [10.5, 10.5, 30.0], "elements": "Si Si Si O O Si O Si O O O O O Si O Si O Si O O O Si O O Si O O O O O Si Si Si O Si Si O Si O O O O Si O Si O O O O O Si Si O O O Si Si O O O Si O O Si O O O O O O O O Hf O O O Hf O O O O O O O O O O O Hf Hf O O O O Hf O Hf Hf Hf Hf Hf O O O O Hf O Hf O Hf Hf O O O O Hf O O Hf O Hf Hf Hf O O Hf Hf O Hf Hf O O O O Hf O O O O O O O O O O O O O O O O O Nb Nb O O Ac O Nb O O O Nb O Nb O O O Nb Ac", "tags": "10000010011110101010001000001111110011000001101000111111111011110110100012221221221222211111122111212121121212221121112221122111221221211122122111111111111111111111111111", "positions_angstrom": [[4.898, 8.301, 12.018], [4.351, 6.326, 8.928], [2.448, 8.462, 8.079], [2.838, 4.144, 6.239], [7.627, 9.33, 5.382], [5.653, 1.527, 7.829], [5.2, 0.683, 9.127], [7.677, 0.293, 6.076], [6.146, 0.677, 6.509], [1.062, 6.85, 13.014], [8.81, 7.758, 12.606], [4.136, 6.136, 10.482], [5.19, 9.5, 13.062], [7.079, 5.138, 6.182], [7.657, 9.401, 10.973], [1.261, 4.443, 6.489], [1.539, 4.974, 10.773], [0.442, 7.311, 6.43], [4.573, 8.987, 10.608], [1.574, 8.473, 6.696], [0.241, 3.421, 5.688], [9.214, 2.897, 6.004], [7.493, 4.28, 11.531], [8.537, 1.519, 5.345], [8.112, 7.9, 6.012], [5.745, 7.101, 8.77], [7.882, 7.853, 7.632], [10.353, 6.924, 7.881], [9.825, 3.724, 10.152], [9.871, 10.435, 12.011], [0.046, 7.74, 9.321], [9.057, 10.151, 10.593], [7.733, 7.823, 11.41], [10.376, 6.832, 10.628], [7.291, 6.694, 8.622], [4.309, 4.074, 6.918], [4.133, 8.256, 15.26], [7.472, 0.436, 15.431], [3.362, 9.729, 8.427], [4.557, 2.524, 7.23], [8.149, 4.062, 5.62], [8.451, 0.153, 7.494], [8.473, 1.536, 8.362], [9.729, 9.109, 9.568], [4.054, 10.266, 9.772], [7.405, 5.312, 7.773], [1.55, 8.29, 9.394], [3.285, 7.091, 7.994], [7.002, 2.208, 8.432], [9.685, 7.836, 5.577], [4.748, 9.585, 14.612], [9.008, 3.826, 11.593], [7.946, 6.849, 10.094], [3.837, 7.315, 12.716], [1.778, 2.594, 9.708], [9.613, 1.091, 13.164], [2.79, 2.183, 10.923], [8.915, 1.075, 9.853], [2.027, 4.577, 17.24], [4.376, 4.826, 8.352], [0.575, 5.897, 11.726], [6.261, 7.381, 11.952], [3.484, 0.134, 14.605], [0.874, 3.929, 9.649], [0.984, 4.418, 8.109], [3.059, 0.59, 10.731], [4.167, 2.969, 11.008], [9.368, 2.627, 7.602], [9.118, 2.437, 12.458], [7.318, 6.586, 5.447], [1.026, 5.926, 5.851], [5.529, 4.662, 5.992], [6.853, 6.741, 20.588], [3.704, 6.34, 22.832], [6.191, 1.094, 24.591], [3.704, 9.84, 22.834], [5.273, 2.987, 20.412], [6.233, 6.341, 22.635], [0.986, 6.336, 22.656], [9.298, 7.323, 15.444], [6.19, 4.592, 24.589], [3.391, 1.087, 24.652], [7.437, 0.936, 20.753], [8.631, 8.088, 24.655], [0.945, 4.587, 24.612], [6.191, 8.097, 24.585], [8.96, 2.834, 22.84], [10.443, 5.606, 18.101], [3.696, 0.921, 18.845], [1.091, 9.309, 20.381], [2.64, 8.222, 20.682], [10.214, 1.27, 21.071], [6.001, 4.758, 17.13], [6.233, 9.847, 22.631], [2.242, 6.338, 24.235], [7.148, 1.901, 15.975], [6.967, 3.108, 17.543], [1.345, 2.565, 20.515], [10.078, 1.085, 23.135], [0.111, 3.785, 17.018], [7.484, 9.839, 24.219], [10.192, 8.028, 21.082], [0.987, 9.839, 22.654], [2.029, 5.535, 19.947], [10.139, 4.228, 20.974], [2.242, 2.836, 24.235], [2.744, 4.798, 13.584], [10.075, 4.585, 23.137], [7.116, 3.645, 19.819], [7.483, 6.338, 24.222], [2.242, 9.838, 24.236], [8.96, 9.836, 22.838], [8.575, 6.229, 19.804], [5.14, 10.024, 19.044], [6.235, 2.837, 22.632], [8.763, 2.557, 20.363], [0.825, 9.542, 14.959], [3.206, 2.807, 19.806], [7.483, 2.835, 24.221], [3.391, 8.088, 24.651], [4.822, 4.59, 23.116], [10.19, 8.063, 14.003], [0.094, 6.184, 20.236], [0.988, 2.832, 22.653], [3.706, 2.839, 22.836], [3.71, 6.613, 20.218], [2.965, 6.722, 14.384], [8.21, 1.652, 18.558], [4.821, 8.092, 23.113], [4.823, 1.09, 23.115], [4.817, 1.074, 21.012], [0.947, 8.089, 24.612], [8.629, 4.585, 24.653], [5.275, 2.233, 18.502], [10.076, 8.088, 23.137], [4.756, 4.837, 21.033], [3.507, 6.986, 18.144], [5.202, 8.049, 21.073], [0.947, 1.089, 24.612], [8.633, 1.084, 24.654], [7.456, 8.615, 19.975], [8.961, 6.337, 22.843], [3.39, 4.589, 24.65], [5.618, 6.38, 19.144], [1.917, 2.471, 12.268], [0.287, 1.63, 16.6], [6.544, 7.519, 16.725], [1.545, 7.029, 15.86], [2.485, 2.453, 15.204], [8.684, 3.96, 17.168], [8.462, 10.186, 16.587], [8.427, 0.426, 14.111], [1.742, 6.361, 17.587], [6.279, 9.993, 20.539], [0.023, 2.639, 18.961], [0.444, 1.413, 14.042], [8.756, 7.645, 17.639], [2.032, 0.631, 20.048], [5.188, 6.403, 17.052], [0.242, 4.07, 15.053], [2.643, 0.434, 17.196], [4.217, 5.75, 15.564], [9.603, 0.752, 17.723], [6.092, 10.12, 15.355], [1.571, 3.367, 13.918], [10.028, 4.86, 12.428], [0.83, 7.709, 18.829], [10.267, 9.964, 18.77], [1.87, 0.557, 15.437], [5.176, 4.761, 11.932]]}, "structure_after_r2SCAN": {"cell_angstrom": [10.5, 10.5, 30.0], "elements": "Si Si Si O O Si O Si O O O O O Si O Si O Si O O O Si O O Si O O O O O Si Si Si O Si Si O Si O O O O Si O Si O O O O O Si Si O O O Si Si O O O Si O O Si O O O O O O O O Hf O O O Hf O O O O O O O O O O O Hf Hf O O O O Hf O Hf Hf Hf Hf Hf O O O O Hf O Hf O Hf Hf O O O O Hf O O Hf O Hf Hf Hf O O Hf Hf O Hf Hf O O O O Hf O O O O O O O O O O O O O O O O O Nb Nb O O Ac O Nb O O O Nb O Nb O O O Nb Ac", "tags": "10000010011110101010001000001111110011000001101000111111111011110110100012221221221222211111122111212121121212221121112221122111221221211122122111111111111111111111111111", "positions_angstrom": [[4.558, 7.605, 11.662], [4.351, 6.326, 8.928], [2.448, 8.462, 8.079], [2.838, 4.144, 6.239], [7.627, 9.33, 5.382], [5.653, 1.527, 7.829], [5.209, 0.651, 9.133], [7.677, 0.293, 6.076], [6.146, 0.677, 6.509], [1.058, 6.65, 12.94], [8.724, 7.544, 12.62], [4.143, 6.351, 10.544], [4.23, 8.904, 12.701], [7.079, 5.138, 6.182], [7.533, 9.239, 10.929], [1.261, 4.443, 6.489], [1.588, 4.832, 10.716], [0.442, 7.311, 6.43], [4.542, 8.724, 10.401], [1.574, 8.473, 6.696], [0.241, 3.421, 5.688], [9.214, 2.897, 6.004], [7.561, 4.147, 11.423], [8.537, 1.519, 5.345], [8.112, 7.9, 6.012], [5.745, 7.101, 8.77], [7.882, 7.853, 7.632], [10.353, 6.924, 7.881], [9.894, 3.529, 10.108], [9.634, 10.275, 11.97], [0.05, 7.681, 9.331], [8.91, 10.019, 10.534], [7.639, 7.677, 11.426], [10.398, 6.689, 10.579], [7.291, 6.694, 8.622], [4.309, 4.074, 6.918], [3.455, 7.989, 15.091], [6.887, 0.032, 15.124], [3.362, 9.729, 8.427], [4.557, 2.524, 7.23], [8.149, 4.062, 5.62], [8.451, 0.153, 7.494], [8.473, 1.536, 8.362], [9.673, 9.006, 9.56], [4.111, 10.137, 9.781], [7.405, 5.312, 7.773], [1.542, 8.263, 9.394], [3.285, 7.091, 7.994], [7.002, 2.208, 8.432], [9.685, 7.836, 5.577], [4.197, 9.163, 14.285], [9.05, 3.652, 11.512], [7.948, 6.756, 10.085], [3.991, 6.421, 12.859], [1.822, 2.449, 9.63], [9.263, 0.85, 13.114], [2.65, 1.945, 10.96], [8.816, 0.985, 9.851], [1.46, 3.993, 17.184], [4.376, 4.826, 8.352], [0.601, 5.734, 11.647], [6.181, 7.184, 11.912], [3.179, -0.047, 14.507], [0.928, 3.793, 9.595], [0.984, 4.418, 8.109], [3.081, 0.4, 10.762], [3.968, 2.805, 11.193], [9.368, 2.627, 7.602], [9.117, 2.322, 12.455], [7.318, 6.586, 5.447], [1.026, 5.926, 5.851], [5.529, 4.662, 5.992], [6.107, 5.881, 20.62], [2.812, 5.438, 22.835], [5.299, 0.192, 24.594], [2.812, 8.938, 22.837], [4.55, 2.119, 20.467], [5.341, 5.439, 22.638], [0.094, 5.434, 22.659], [8.742, 6.99, 15.494], [5.298, 3.69, 24.592], [2.499, 0.184, 24.655], [6.569, 0.113, 20.838], [7.739, 7.186, 24.658], [0.053, 3.685, 24.615], [5.299, 7.195, 24.588], [8.068, 1.931, 22.843], [9.728, 4.882, 17.886], [2.994, 0.102, 18.851], [0.247, 8.442, 20.334], [1.762, 7.336, 20.75], [9.403, 0.333, 21.094], [5.688, 4.049, 17.138], [5.341, 8.945, 22.634], [1.35, 5.436, 24.238], [6.07, 1.271, 15.791], [6.246, 2.206, 17.5], [0.598, 1.595, 20.536], [9.186, 0.183, 23.138], [-0.37, 3.12, 16.771], [6.592, 8.936, 24.222], [9.369, 7.104, 21.043], [0.095, 8.936, 22.657], [1.164, 4.672, 19.952], [9.223, 3.426, 20.986], [1.35, 1.934, 24.238], [2.267, 4.331, 13.666], [9.183, 3.683, 23.14], [6.375, 2.857, 19.967], [6.591, 5.436, 24.225], [1.35, 8.936, 24.239], [8.068, 8.934, 22.841], [7.74, 5.458, 19.598], [4.417, 9.177, 19.041], [5.343, 1.934, 22.635], [7.977, 1.67, 20.386], [0.461, 9.117, 14.87], [2.424, 1.914, 19.783], [6.591, 1.933, 24.224], [2.499, 7.186, 24.654], [3.93, 3.688, 23.119], [9.993, 7.505, 14.193], [-0.772, 5.283, 20.091], [0.096, 1.93, 22.656], [2.814, 1.937, 22.839], [2.827, 5.703, 20.295], [2.697, 6.283, 14.339], [7.397, 0.769, 18.632], [3.929, 7.189, 23.116], [3.931, 0.188, 23.118], [3.976, 0.191, 21.018], [0.055, 7.187, 24.615], [7.737, 3.683, 24.656], [4.586, 1.44, 18.528], [9.184, 7.186, 23.14], [3.816, 3.858, 21.084], [2.769, 6.208, 18.267], [4.38, 7.156, 21.071], [0.055, 0.187, 24.615], [7.741, 0.182, 24.657], [6.678, 7.776, 20.097], [8.069, 5.435, 22.846], [2.498, 3.687, 24.653], [4.785, 5.322, 19.325], [1.583, 2.106, 12.191], [-0.024, 1.054, 16.678], [5.734, 6.958, 17.101], [0.962, 6.456, 15.696], [1.933, 2.1, 15.207], [8.255, 2.363, 17.049], [7.927, 9.931, 16.292], [7.885, 0.432, 13.899], [1.065, 5.753, 17.45], [5.464, 9.136, 20.574], [-0.723, 1.779, 19.058], [0.034, 1.014, 14.09], [8.088, 7.294, 17.654], [1.287, -0.287, 20.01], [4.627, 5.573, 17.316], [-0.372, 3.677, 14.928], [2.187, -0.236, 17.092], [3.636, 5.3, 15.784], [9.001, 0.341, 17.629], [5.771, 9.42, 14.756], [1.063, 2.979, 13.806], [10.076, 4.663, 12.368], [0.065, 6.988, 18.748], [9.515, 9.369, 18.597], [1.5, 0.153, 15.346], [5.27, 4.472, 11.918]]}, "run_times": ["melt and quench of 2 cells with the learned potential PET-MAD, 64 runs (170 atoms): 3,037 to 6,193 s each on 4 vCPUs (AMD EPYC, Intel Xeon).", "r²SCAN relaxation, 128 runs (170 atoms): 350 to 2,711 s each on 16 vCPUs (AMD EPYC, Intel Xeon).", "HSE06 single point, 4 runs (170 atoms): 1,071 to 3,193 s each on 16 vCPUs (AMD EPYC, Intel Xeon)."]}